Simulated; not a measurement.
{"formula": "Sr2Ir4ZnGa3", "space_group": "P-4m2", "property": "orbital make-up of the electronic states", "method": {"name": "r²SCAN, with Löwdin's projections of the states", "program": "our DFT code", "known_error": "In our tests on 61 crystals, our DFT code and VASP agreed within 0.05 eV on a centre and 1 point on a share nine times in ten, but another choice of orbitals often changes a share by 10 to 60% of itself, and typically moves a centre by 0.1 eV, or by 0.3 for an early metal's d and 0.7 for a metal's p."}, "notes": ["Our DFT code projects the states on free atoms' orbitals, made orthogonal by Löwdin's method, and our own script averages over energy, so counts and shares are approximate.", "A shell's centre is the mean energy of the middle 80% of its filled states, over all its element's atoms, and its marks are the means around their 10% and 90% points. Its count includes its share of the bonds, so a formally empty shell has one too.", "In our tests against measurement (in arXiv:1505.05245 and arXiv:2007.11150), r²SCAN put the d states of Zn and Cd 1.6 to 3.2 eV too high.", "Energies are from the Fermi level, and states are counted down to −12 eV, or −17 for Zn 3d, Ga 4s and Ga 4p. A shell may have gaps between its marks, so its centre is a mean and needn't be a level. Weight in a distant band can pull a mark far out, and the centre too.", "Densities of states are of both spins, and are converged to about 5%, except beside narrow peaks and in dips. Those at the Fermi level are averaged over about 0.1 eV, so beside a steep edge they take in its tail.", "The rest of the states lies in shells that aren't named, such as most elements' outer s, or in no orbital, as between the atoms. Most metals' empty p shells aren't projected on, so their neighbours' counts and shares take in part of that weight.", "The empty d shell of Sr is projected on for the shares, and not for the counts.", "The d shell of Sr is wide enough to take in part of the neighbours' states, so its weight at the Fermi level can be too high.", "These states are calculated without spin–orbit coupling, which would split Ir 5d."], "values": {"filled_shells": {"Ir 5d": {"electrons_per_atom": 8.3, "centre_eV": -2.1, "lower_mark_eV": -4.1, "upper_mark_eV": -0.9}, "Zn 3d": {"electrons_per_atom": 10.0, "centre_eV": -6.93, "lower_mark_eV": -7.1, "upper_mark_eV": -6.4}, "Ga 4s": {"electrons_per_atom": 1.3, "centre_eV": -6.82, "lower_mark_eV": -8.3, "upper_mark_eV": -2.6}, "Ga 4p": {"electrons_per_atom": 2.3, "centre_eV": -3.12, "lower_mark_eV": -5.5, "upper_mark_eV": -0.9}}, "states_at_the_fermi_level_per_eV_per_atom": 0.34, "mean_states_per_eV_per_atom_in_ranges_from_the_fermi_level": {"−1.5 to 0 eV": 0.94, "−0.3 to 0 eV": 0.37, "0 to 0.3 eV": 0.27, "0 to 1.5 eV": 0.34}, "shares_at_the_fermi_level_percent": {"Ir 5d": 43, "Ga 4p": 28, "Sr 4d": 11, "Ga 4s": 5, "the rest": 12}, "states_at_the_fermi_level_per_eV_per_atom_of_its_element": {"Sr 4d": 0.19, "Ir 5d": 0.36, "Zn 3d": 0.011, "Ga 4s": 0.056, "Ga 4p": 0.31}}, "structure": {"cell": {"a": 4.298, "c": 10.235}, "sites": [["Sr", "2g", 0, 0.5, 0.2458], ["Ir", "1a", 0, 0, 0], ["Ir", "1b", 0.5, 0.5, 0], ["Ir", "2g", 0, 0.5, 0.6287], ["Zn", "1c", 0.5, 0.5, 0.5], ["Ga", "1d", 0, 0, 0.5], ["Ga", "2g", 0, 0.5, 0.8748]], "relaxed_in": "r²SCAN", "starting_structure": "a calculated one from the Alexandria database"}, "ground_state": {"method": "r²SCAN", "program": "our DFT code", "energy_above_hull_meV_per_atom": 45, "magnetic_order": "none"}, "notes_on_the_results": {"notes": ["Within 1.5 eV of the Fermi level the density of states, per eV and atom and averaged over about 0.1 eV, is highest (2.06) at −1.35 eV. It stays above half of that from −2.53 to −1.07 eV, which reaches beyond those 1.5 eV. Within 1.5 eV of the Fermi level it is lowest (0.26) at +0.20 eV."]}, "run_times": {"this_property": ["Our DFT code, r²SCAN single point with density of states, 2 runs (10 atoms, 256 k-points, 1,575-point k-mesh for the density of states): 35 to 36 s each on 16 vCPUs (AMD EPYC).", "Of these, the runs added for the analysis of the shells (methods run: r²SCAN) used 9.3 vCPU-minutes.", "Of these, the runs added for the analysis of the Fermi level (methods run: r²SCAN) used 9.6 vCPU-minutes.", "A calculation may also rest on runs that weren't added for it."]}}